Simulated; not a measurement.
{"material": "amorphous SiO₂/largely crystalline HfO₂ with an oxide layer of 75% B and 25% Tm", "family": "dipole layers between amorphous silica and largely crystalline hafnia", "design": {"dopant": "Tm", "codopant": "B", "share": 75}, "added_cations_1e14_per_cm2": {"B": 5.44, "Tm": 1.81}, "method": "Learned potentials made this structure. NEP89 quenched the two films, and PET-MAD relaxed them, and then, with every mass set to 25 u, melted the middle of the stack at 5000 K, held it at 3200 K for 4.5 ps, cooled it to 1400 K in 9 ps and then to 100 K, and relaxed it. r²SCAN in our DFT code at 500 eV (PAW, Γ point, dipole correction) then relaxed it for up to 12 steps, towards 0.12 eV/Å. Atoms tagged 0 stayed where the potentials put them, and those tagged 2 moved as one body. The undoped stacks' and crystalline oxides' values were calculated beforehand in our DFT code, with the same PAW files. A threshold shift is the vacuum step of a blank, which is the same stack with a layer of HfO₂, less this stack's. The learned potential is poor for open 4f shells, so it melted Lu in place of Tm, and only the DFT relaxation tells the two apart. There Tm is trivalent, with its 4f electrons held in the core, so their levels are left out of the gap.", "check_against_measurements": "This method missed its check: for six elements, differences between mean shifts were 0.32 V off, where 0.25 was allowed and predicting no change gives 0.44. That supports a large change's direction, and not its size. The other quantities are unchecked. No measured shift was compared for B. No measured shift was compared for Tm.", "limits": "There is no silicon channel, gate metal or fixed charge, and the layer was put at the interface by hand. The potentials have no explicit long-range electrostatics. PET-MAD's energies favour large dipoles more than r²SCAN's do, so it probably exaggerates differences between layers. The slab's free faces can set its gap. The melt's height is fixed by an assumed volume for each oxide, which the added thickness mostly repeats.", "note": "This is one small glass. Its step scatters from glass to glass by 0.6 to 1.2 V, depending on the layer, so only the mean of many is a prediction. A state's shares are as our DFT code divides it among the atoms, and another division would give other shares.", "caution": "Some of these results are doubtful; see the notes after them.", "zero_of_the_shifts": "The blank only adds HfO₂ to HfO₂, which should shift nothing, yet its vacuum step lies 0.26 ± 0.05 V from that of the stack with no layer, for an unknown cause. So the zero of these shifts is unsure by about that much, and those from the blank were mostly more negative than the measured ones. This layer's mean shift is negative from the blank and positive from the stack with no layer, so the calculation doesn't show which way it moves a threshold.", "threshold_shift_of_all_cells_V": {"mean": -0.228, "standard_error": 0.086, "cells": 127, "mean_from_the_stack_with_no_layer": 0.036}, "r2SCAN": {"vacuum_step_hafnia_less_silica_eV": -2.21, "slab_gap_eV": 4.06, "highest_filled_state_shares": {"O": 0.94, "Si": 0.01, "Hf": 0.01, "B": 0.03, "Tm": 0.01}, "lowest_empty_state_shares": {"O": 0.39, "Si": 0.0, "Hf": 0.61, "B": 0.0, "Tm": 0.0}, "threshold_shift_V": 0.782, "largest_force_left_eV_per_angstrom": 0.063, "dopants": {"B": {"effective_coordination_number": 2.94, "oxygen_bond_angstrom": 1.37, "share_of_its_oxygens_on_Si": 0.38, "share_of_its_oxygens_on_Hf": 0.5}, "Tm": {"effective_coordination_number": 5.58, "oxygen_bond_angstrom": 2.257, "share_of_its_oxygens_on_Si": 0.45, "share_of_its_oxygens_on_Hf": 0.64}}, "Si_O_Si_bridges": 41, "oxygens_on_one_Si": 14, "O_O_bonds": 0}, "structure_from_the_learned_potentials": {"cell_angstrom": [10.5, 10.5, 29.0], "elements": "O Si Si Si O O O Si O O O Si Si O Si O Si Si Si O Si O O Si O O O Si Si O O O O O Si O O Si O O Si O O O O Si O O Si O O O O Si O Si O O O Si Si O O Si O O O O O O O O O O O O O O O Hf O O O Hf O O O Hf O O Hf O Hf O O O O Hf O O O Hf O O Hf O O Hf Hf Hf O O O Hf O Hf O O O O O Hf Hf Hf Hf O O O Hf Hf O O Hf O O O Hf Hf Hf O Hf O O O O O O B O O B O Tm O B O B O B O B O Tm O", "tags": "00111100000110111001000110100110001110100111110011010100111110001101111012212111111212121221211121122221122121122121221212122111122212221121222111111111111111111111", "positions_angstrom": [[3.377, 3.662, 6.078], [4.443, 4.417, 7.062], [7.118, 6.562, 9.314], [1.096, 4.331, 14.943], [5.351, 5.115, 15.824], [2.897, 7.146, 14.601], [4.053, 10.207, 8.527], [3.452, 9.07, 7.524], [10.32, 10.194, 5.892], [0.429, 7.787, 7.175], [9.6, 4.135, 7.389], [3.719, 0.062, 12.751], [4.45, 0.316, 9.972], [0.727, 4.237, 5.434], [5.268, 5.423, 11.834], [1.021, 0.23, 15.306], [3.66, 8.457, 15.157], [1.226, 7.245, 8.523], [0.24, 4.218, 8.508], [1.918, 4.966, 13.683], [5.361, 7.169, 7.006], [0.87, 9.965, 8.346], [9.397, 2.346, 5.401], [9.585, 8.442, 10.313], [0.48, 1.452, 10.252], [4.699, 8.564, 6.62], [8.514, 1.869, 10.158], [9.644, 3.925, 5.802], [10.428, 0.563, 9.022], [3.907, 9.431, 13.871], [9.356, 9.935, 9.703], [4.219, 6.012, 6.939], [7.773, 5.666, 8.034], [6.551, 6.678, 6.014], [1.926, 1.406, 14.548], [4.523, 4.103, 11.248], [10.187, 3.89, 9.953], [0.819, 9.331, 6.846], [10.027, 4.624, 15.175], [2.749, 7.837, 8.361], [1.814, 3.294, 6.281], [8.307, 7.489, 9.925], [0.943, 2.689, 14.592], [2.364, 0.916, 13.091], [6.137, 5.123, 13.198], [2.587, 6.385, 13.215], [6.019, 4.172, 6.669], [0.948, 5.666, 8.619], [6.968, 1.745, 10.532], [6.242, 2.944, 9.716], [9.992, 1.498, 7.768], [6.972, 2.007, 12.149], [1.41, 1.772, 5.87], [4.657, 3.238, 9.891], [2.364, 9.515, 6.395], [7.235, 5.285, 6.524], [5.093, 7.99, 15.735], [3.875, 1.835, 10.044], [0.486, 7.828, 9.814], [9.872, 2.549, 10.806], [6.576, 5.106, 14.77], [4.112, 3.984, 8.586], [5.928, 7.349, 8.534], [10.37, 1.303, 6.187], [6.307, 5.942, 10.648], [9.617, 9.238, 15.11], [1.483, 3.366, 7.879], [6.089, 0.405, 10.168], [3.753, 10.005, 11.218], [0.958, 9.06, 13.619], [3.966, 6.308, 12.322], [8.346, 4.826, 5.408], [0.189, 1.209, 17.997], [3.482, 5.372, 21.782], [10.481, 0.121, 21.779], [8.758, 1.742, 19.771], [6.98, 7.899, 21.592], [4.693, 2.81, 17.077], [1.907, 4.579, 16.32], [3.555, 7.769, 19.436], [5.338, 6.852, 19.931], [1.809, 1.47, 20.032], [3.265, 1.788, 15.391], [10.482, 3.898, 23.168], [3.515, 6.212, 18.059], [8.73, 2.604, 23.539], [6.912, 6.431, 17.825], [1.731, 1.234, 22.061], [6.57, 1.67, 14.402], [5.23, 7.856, 23.547], [3.482, 3.896, 23.164], [8.69, 9.275, 19.715], [5.233, 1.233, 22.061], [10.373, 6.59, 17.793], [1.668, 6.831, 19.835], [8.694, 6.703, 19.934], [3.48, 2.645, 21.578], [8.922, 0.123, 18.09], [5.116, 1.435, 19.998], [1.735, 5.044, 23.598], [3.481, 0.118, 21.776], [8.731, 6.49, 22.079], [1.73, 2.604, 23.532], [10.19, 4.101, 18.227], [1.463, 5.384, 18.073], [8.732, 10.3, 23.595], [10.482, 5.374, 21.786], [10.267, 7.87, 19.41], [10.48, 9.153, 23.174], [1.723, 10.25, 17.574], [7.131, 3.595, 17.819], [5.231, 2.603, 23.534], [10.474, 2.649, 21.58], [6.617, 1.965, 16.343], [5.232, 5.043, 23.597], [7.002, 8.185, 15.756], [10.472, 7.9, 21.593], [8.728, 7.857, 23.554], [7.76, 8.915, 17.44], [6.98, 2.647, 21.579], [5.446, 9.243, 18.749], [8.731, 1.237, 22.064], [6.746, 2.54, 19.511], [5.233, 6.485, 22.075], [6.983, 3.896, 23.167], [7.501, 3.826, 15.232], [2.502, 9.374, 19.116], [6.836, 0.775, 18.396], [7.093, 7.925, 19.319], [3.481, 9.152, 23.171], [6.983, 5.372, 21.784], [1.732, 10.299, 23.592], [0.186, 2.6, 19.418], [5.23, 10.299, 23.593], [1.728, 7.857, 23.546], [8.733, 5.045, 23.599], [5.325, 5.203, 17.82], [3.492, 2.569, 19.487], [6.981, 9.151, 23.173], [1.977, 3.925, 19.354], [1.731, 6.486, 22.076], [6.982, 0.119, 21.779], [3.479, 7.897, 21.59], [5.493, 0.156, 16.687], [4.901, 1.139, 12.82], [8.465, 1.32, 16.423], [9.154, 0.511, 13.659], [6.133, 1.567, 13.138], [7.41, 9.449, 14.328], [9.89, 8.439, 11.937], [0.558, 8.188, 12.614], [5.115, 3.947, 19.454], [9.052, 2.526, 14.178], [2.79, 9.108, 16.345], [8.673, 9.956, 14.306], [0.012, 9.245, 17.918], [0.328, 9.687, 14.63], [9.769, 2.95, 12.315], [3.642, 2.041, 16.679], [7.588, 6.363, 15.146], [5.829, 10.31, 17.948], [1.417, 7.156, 12.361], [8.775, 5.098, 16.922], [2.918, 1.499, 17.718]]}, "structure_after_r2SCAN": {"cell_angstrom": [10.5, 10.5, 29.0], "elements": "O Si Si Si O O O Si O O O Si Si O Si O Si Si Si O Si O O Si O O O Si Si O O O O O Si O O Si O O Si O O O O Si O O Si O O O O Si O Si O O O Si Si O O Si O O O O O O O O O O O O O O O Hf O O O Hf O O O Hf O O Hf O Hf O O O O Hf O O O Hf O O Hf O O Hf Hf Hf O O O Hf O Hf O O O O O Hf Hf Hf Hf O O O Hf Hf O O Hf O O O Hf Hf Hf O Hf O O O O O O B O O B O Tm O B O B O B O B O Tm O", "tags": "00111100000110111001000110100110001110100111110011010100111110001101111012212111111212121221211121122221122121122121221212122111122212221121222111111111111111111111", "positions_angstrom": [[3.377, 3.662, 6.078], [4.443, 4.417, 7.062], [7.128, 6.565, 9.291], [1.194, 4.316, 14.798], [5.486, 5.183, 15.766], [2.947, 7.159, 14.506], [4.053, 10.207, 8.527], [3.452, 9.07, 7.524], [10.32, 10.194, 5.892], [0.429, 7.787, 7.175], [9.6, 4.135, 7.389], [3.767, 0.055, 12.664], [4.502, 0.3, 9.945], [0.727, 4.237, 5.434], [5.279, 5.42, 11.758], [1.165, 0.208, 15.183], [3.739, 8.448, 15.085], [1.226, 7.245, 8.523], [0.24, 4.218, 8.508], [1.997, 4.961, 13.542], [5.361, 7.169, 7.006], [0.87, 9.965, 8.346], [9.397, 2.346, 5.401], [9.577, 8.443, 10.298], [0.516, 1.454, 10.234], [4.699, 8.564, 6.62], [8.557, 1.872, 10.102], [9.644, 3.925, 5.802], [10.428, 0.563, 9.022], [3.91, 9.484, 13.846], [9.36, 9.945, 9.715], [4.219, 6.012, 6.939], [7.773, 5.666, 8.034], [6.551, 6.678, 6.014], [2.022, 1.415, 14.401], [4.544, 4.08, 11.225], [10.181, 3.907, 9.946], [0.819, 9.331, 6.846], [10.132, 4.623, 15.048], [2.749, 7.837, 8.361], [1.814, 3.294, 6.281], [8.299, 7.507, 9.905], [1.028, 2.678, 14.472], [2.412, 0.931, 12.934], [6.137, 5.129, 13.12], [2.632, 6.401, 13.108], [6.019, 4.172, 6.669], [0.948, 5.666, 8.619], [7.006, 1.756, 10.445], [6.26, 2.944, 9.641], [9.992, 1.498, 7.768], [7.001, 2.052, 12.056], [1.41, 1.772, 5.87], [4.676, 3.221, 9.866], [2.364, 9.515, 6.395], [7.235, 5.285, 6.524], [5.214, 8.006, 15.566], [3.916, 1.811, 10.041], [0.481, 7.838, 9.804], [9.907, 2.549, 10.766], [6.651, 5.144, 14.649], [4.112, 3.984, 8.586], [5.928, 7.349, 8.534], [10.37, 1.303, 6.187], [6.332, 5.916, 10.602], [9.697, 9.262, 14.952], [1.483, 3.366, 7.879], [6.142, 0.401, 10.107], [3.83, 9.938, 11.167], [1.044, 9.082, 13.479], [4.0, 6.347, 12.212], [8.346, 4.826, 5.408], [0.298, 1.295, 17.746], [3.649, 5.443, 21.506], [10.648, 0.192, 21.502], [8.899, 1.819, 19.515], [7.148, 7.971, 21.315], [4.745, 2.833, 16.978], [2.04, 4.558, 16.15], [3.683, 7.894, 19.141], [5.488, 6.899, 19.609], [1.973, 1.505, 19.752], [3.38, 1.84, 15.194], [10.649, 3.969, 22.891], [3.644, 6.328, 17.829], [8.897, 2.676, 23.263], [7.135, 6.572, 17.576], [1.898, 1.306, 21.785], [6.597, 1.664, 14.29], [5.398, 7.928, 23.271], [3.649, 3.968, 22.888], [8.868, 9.382, 19.482], [5.4, 1.305, 21.785], [10.577, 6.7, 17.542], [1.836, 6.789, 19.619], [8.889, 6.824, 19.661], [3.647, 2.717, 21.302], [9.013, 0.229, 17.853], [5.262, 1.501, 19.74], [1.902, 5.116, 23.322], [3.648, 0.19, 21.499], [8.898, 6.561, 21.802], [1.898, 2.675, 23.256], [10.324, 4.217, 18.063], [1.62, 5.452, 17.865], [8.899, 10.372, 23.319], [10.649, 5.445, 21.51], [10.526, 8.012, 19.127], [10.647, 9.225, 22.898], [1.767, 10.284, 17.424], [7.267, 3.739, 17.644], [5.398, 2.674, 23.257], [10.641, 2.721, 21.304], [6.672, 2.069, 16.178], [5.399, 5.115, 23.321], [7.119, 8.193, 15.577], [10.639, 7.972, 21.316], [8.896, 7.929, 23.277], [7.78, 9.061, 17.241], [7.147, 2.719, 21.303], [5.454, 9.345, 18.559], [8.898, 1.308, 21.788], [6.895, 2.62, 19.276], [5.401, 6.557, 21.799], [7.15, 3.968, 22.89], [7.559, 3.85, 15.075], [2.172, 9.234, 19.042], [6.926, 0.851, 18.164], [7.299, 8.035, 19.086], [3.648, 9.224, 22.894], [7.15, 5.444, 21.507], [1.9, 10.371, 23.316], [0.352, 2.674, 19.169], [5.397, 10.37, 23.317], [1.896, 7.929, 23.269], [8.9, 5.117, 23.323], [5.503, 5.38, 17.75], [3.661, 2.625, 19.183], [7.149, 9.223, 22.897], [2.139, 3.951, 19.09], [1.899, 6.558, 21.799], [7.149, 0.19, 21.502], [3.646, 7.968, 21.314], [5.487, 0.27, 16.513], [4.948, 1.128, 12.705], [8.537, 1.43, 16.214], [9.238, 0.524, 13.498], [6.168, 1.582, 13.024], [7.498, 9.43, 14.122], [9.884, 8.41, 11.921], [0.593, 8.18, 12.524], [5.265, 4.031, 19.275], [9.121, 2.532, 14.11], [2.945, 9.037, 16.373], [8.759, 9.952, 14.111], [0.019, 9.33, 17.555], [0.42, 9.696, 14.493], [9.84, 2.969, 12.268], [3.747, 2.024, 16.49], [7.707, 6.381, 14.941], [5.866, 10.404, 17.747], [1.438, 7.141, 12.276], [8.909, 5.2, 16.761], [3.025, 1.445, 17.499]]}, "notes_on_the_results": {"known_limit": "Where our DFT code holds a lanthanide's 4f shell in the core, it uses pslibrary's PAW files with an added f projector. That projector was set by agreement with VASP, so a repeat in VASP isn't wholly independent. "}, "run_times": ["melt and quench of 2 cells with the learned potential PET-MAD, 64 runs (164 atoms): 2,099 to 4,952 s each on 4 vCPUs (AMD EPYC, Intel Xeon).", "r²SCAN relaxation in our DFT code, 128 runs (164 atoms): 104 to 811 s each on 16 vCPUs (AMD EPYC, Intel Xeon).", "HSE06 single point in our DFT code, 4 runs (164 atoms): 453 to 1,046 s each on 16 vCPUs (AMD EPYC, Intel Xeon)."]}